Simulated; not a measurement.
{"formula": "BaCu6Ge2S8", "space_group": "Pbcm", "property": "point defect", "of": {"defect": "V on Cu's site", "site": ["Cu", "8e", 0.0517, 0.0042, 0.6285]}, "method": {"name": "HSE06 supercell at one k-point, with the atoms held where r²SCAN left them after a search in PBEsol, and corrected for its size", "program": "VASP 6.6.1, with our DFT code for the band gap and the permittivities, and pydefect 0.10.1 for the correction", "known_error": "Twelve levels of V to Ni in five semiconductors, none an oxide or halide, lay 0.2 eV too near the valence band on average and up to 0.75."}, "notes": ["Only the nearest neighbours are listed, so longer bonds may be left out.", "The remaining notes are on the crystal's structure and ground state.", "r²SCAN puts Cu's and Ag's filled d levels too high, so such a compound's gap is typically 0.6 to 1.1 eV too narrow, and can close."], "caution": "Some of these results are doubtful; see the notes after them.", "values": {"host_band_gap_eV": 2.09, "stable_charges": [2, 1, 0, -1], "transition_levels": [{"charges": "+2/+1", "above_valence_band_eV": 0.02, "below_conduction_band_eV": 2.06}, {"charges": "+1/0", "above_valence_band_eV": 1.7, "below_conduction_band_eV": 0.39}, {"charges": "0/-1", "above_valence_band_eV": 1.82, "below_conduction_band_eV": 0.27}]}, "structure": {"cell": {"a": 6.109, "b": 11.979, "c": 17.485}, "sites": [["Ba", "4d", 0.0693, 0.2281, 0.25], ["Cu", "8e", 0.0517, 0.0042, 0.6285], ["Cu", "8e", 0.4424, 0.5926, 0.5469], ["Cu", "8e", 0.4924, 0.2059, 0.1247], ["Ge", "4c", 0.0082, 0.25, 0], ["Ge", "4d", 0.4566, 0.9573, 0.25], ["S", "4d", 0.1903, 0.4962, 0.25], ["S", "4d", 0.4219, 0.7716, 0.25], ["S", "8e", 0.2251, 0.63, 0.0556], ["S", "8e", 0.2285, 0.1656, 0.584], ["S", "8e", 0.3128, 0.0269, 0.1404]], "relaxed_in": "r²SCAN", "starting_structure": "a calculated one from the Materials Project"}, "ground_state": {"method": "r²SCAN", "program": "our DFT code", "energy_above_hull_meV_per_atom": 24, "magnetic_order": "none"}, "notes_on_the_results": {"notes": ["Charges from +4 to −4 were calculated, in a supercell of 136 atoms whose images lie 12.2 Å apart. There, at one mean-value k-point, away from Γ, VASP relaxed 56 defect structures with PBEsol, and then, with r²SCAN, the best at each charge that the defect held. A relaxation stops, often at its first step in the second functional, once it is predicted to gain under 4 meV more in the first or 8 meV in the second, and that gain is counted. One that runs out of steps may have up to 50 meV left. The size correction (after Kumagai and Oba) uses a static permittivity of 11.2 to 12.6 by axis. Of three sites it is on the one that is lowest at a charge of +4, by 0.17 and 0.21 eV in PBEsol. Its other charges were started only there, and on another site its levels may differ.", "VASP then ran HSE06 on eight of the defect's structures and on the perfect cell, with the atoms held. Those are the states that were stable in r²SCAN or might become so, with any other spin that lay lowest in PBEsol but that neither of the two could hold, and the hybrid hasn't tested any other charge. The valence-band top is the perfect cell's highest level, moved by r²SCAN's step from its k-point to the true top, and the gap of 2.1 eV is HSE06's by our DFT code.", "As the Fermi level rises through the gap, the defect's charge goes from +2 to +1, then 0, then −1. (+2/+1) lies 0.02 eV above the valence-band top and 2.06 eV below the conduction-band bottom. (+1/0) lies 1.70 eV above the valence-band top and 0.39 eV below the conduction-band bottom. (0/−1) lies 1.82 eV above the valence-band top and 0.27 eV below the conduction-band bottom.", "Counting from the valence-band top, the study from r²SCAN's energies, in the same gap, has (+2/+1) at 0.50 eV; (+1/−1) at 1.70 eV; (−1/−2) at 2.07 eV; (−2/−3) at 2.08 eV.", "At a charge of +2, with two unpaired electrons and 88% of the atoms' spin on one V, it has 4 S at 2.32 to 2.38 Å, where Cu had 4 S at 2.27 to 2.35 Å. At a charge of +1, with three unpaired electrons and 93% of the atoms' spin on one V, it has 4 S at 2.36 to 2.40 Å, where Cu had 4 S at 2.27 to 2.35 Å, and lies 0.3 Å off the site. At a charge of 0, with four unpaired electrons and 87% of the atoms' spin on one V, it has 4 S at 2.35 to 2.48 Å, where Cu had 4 S at 2.27 to 2.35 Å, and lies 0.3 Å off the site. At a charge of −1, with three unpaired electrons and 90% of the atoms' spin on one V, it has 4 S at 2.32 to 2.40 Å, where Cu had 4 S at 2.27 to 2.35 Å, and lies 0.5 Å off the site, and one S atom has moved 1.2 Å off its site.", "In HSE06 some of the charge is in a band at a charge of +4, so that state is left out.", "Where V has a partly filled d or f shell, its levels are less sure, since its structures and spins come from semilocal functionals, and a hybrid too can misplace such a shell. That near the valence-band top, and at so high a charge, (+2/+1) may not lie in the gap at all, given the error of the correction for the cell's size.", "The charge 0 is stable by only 0.06 eV, which is within this method's error, so it may not be stable at all."]}, "run_times": {"this_property": ["Our DFT code, r²SCAN single point (68 atoms, 8 k-points): 21 s on 16 vCPUs (AMD EPYC).", "Our DFT code, HSE06 single point with band energies (68 atoms, 4 k-points, bands at 3 k-points): 11 min on 32 vCPUs (AMD EPYC).", "Our DFT code, r²SCAN single point with band energies (68 atoms, 20 k-points, bands at 4 k-points): 33 s on 16 vCPUs (AMD EPYC).", "Our DFT code, r²SCAN DFPT Γ-point phonons, permittivity and Born charges with their ground state (68 atoms, 24 k-points, further k-points of its own for the field's response): 22 min on 16 vCPUs (AMD EPYC).", "pydefect, finite-size charge corrections, 70 runs: 2 to 5 s each on 4 vCPUs, summing to 3.6 min.", "Its runs, timed or not, include those on the perfect crystal, and the semilocal search for the defect's structures."]}}